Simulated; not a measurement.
{"formula": "C11H10AgF3N6O3S", "space_group": "P-1", "property": "electric field gradients and quadrupole couplings", "method": {"name": "r²SCAN+rVV10", "program": "dft", "known_error": "In our tests on 74 crystals, 83 quadrupole couplings of various elements lay typically 10% from the measured ones, and within 25% four times in five, though small ones can be far off."}, "notes": ["The gradients are for atoms at rest. Vzz is the tensor's principal value of largest size. A coupling is the size of eQVzz/h, for the isotope's tabulated quadrupole moment Q (Stone, IAEA, INDC(NDS)-0833, 2021). A site's number counts its element's sites in the structure's order.", "Our tests had no ²H, and no ¹⁴N in a molecule. Where water or a CH₃, NH₃ or NH₄ group turns, a measured coupling is an average, and can be far smaller.", "The remaining notes are on the crystal's structure and ground state.", "r²SCAN+rVV10 puts Cu's and Ag's filled d levels too high, so such a compound's gap is typically 0.6 to 1.1 eV too narrow, and can close."], "caution": "Some of these results are doubtful; see the notes after them.", "structure": {"cell": {"a": 8.641, "b": 9.247, "c": 10.192, "alpha": 71.39, "beta": 67.25, "gamma": 81.55}, "sites": [["Ag", "2i", 0.0552, 0.3624, 0.4623], ["C", "2i", 0.1436, 0.684, 0.0213], ["C", "2i", 0.1405, 0.3483, 0.7843], ["C", "2i", 0.2017, 0.0214, 0.2078], ["C", "2i", 0.2577, 0.0662, 0.5936], ["C", "2i", 0.2851, 0.6098, 0.1716], ["C", "2i", 0.3045, 0.6666, 0.0213], ["C", "2i", 0.3029, 0.1046, 0.7779], ["C", "2i", 0.3299, 0.6682, 0.4909], ["C", "2i", 0.3387, 0.0035, 0.6955], ["C", "2i", 0.3449, 0.5459, 0.7094], ["C", "2i", 0.4153, 0.6637, 0.5844], ["O", "2i", 0.0554, 0.2856, 0.2157], ["O", "2i", 0.3188, 0.2741, 0.008], ["O", "2i", 0.322, 0.2326, 0.2568], ["N", "2i", 0.0391, 0.6381, 0.1656], ["N", "2i", 0.124, 0.5929, 0.2596], ["N", "2i", 0.1783, 0.1979, 0.6103], ["N", "2i", 0.2064, 0.2193, 0.7245], ["N", "2i", 0.2149, 0.5605, 0.5525], ["N", "2i", 0.2256, 0.4874, 0.6868], ["H", "2i", 0.0947, 0.7233, 0.9325], ["H", "2i", 0.1737, 0.3218, 0.8827], ["H", "2i", 0.2537, 0.0237, 0.508], ["H", "2i", 0.3374, 0.106, 0.8684], ["H", "2i", 0.3454, 0.7448, 0.382], ["H", "2i", 0.3664, 0.4986, 0.8125], ["H", "2i", 0.3796, 0.579, 0.2211], ["H", "2i", 0.4203, 0.6915, 0.927], ["H", "2i", 0.4138, 0.8999, 0.7078], ["H", "2i", 0.5154, 0.7345, 0.564], ["S", "2i", 0.2273, 0.2272, 0.1678], ["F", "2i", 0.1069, -0.0026, 0.1396], ["F", "2i", 0.1282, 0.9574, 0.3542], ["F", "2i", 0.351, 0.9503, 0.1605]], "relaxed_in": "r²SCAN+rVV10", "starting_structure": "a measured one from the Crystallography Open Database"}, "values": {"sites": {"Ag": {"Vzz_1e21_V_per_m2": -12.6, "asymmetry": 0.49}, "C1": {"Vzz_1e21_V_per_m2": -2.93, "asymmetry": 0.02}, "C2": {"Vzz_1e21_V_per_m2": -3.81, "asymmetry": 0.09}, "C3": {"Vzz_1e21_V_per_m2": -4.08, "asymmetry": 0.01}, "C4": {"Vzz_1e21_V_per_m2": -2.32, "asymmetry": 0.74}, "C5": {"Vzz_1e21_V_per_m2": -2.16, "asymmetry": 0.89}, "C6": {"Vzz_1e21_V_per_m2": 1.77, "asymmetry": 0.48}, "C7": {"Vzz_1e21_V_per_m2": -2.91, "asymmetry": 0.01}, "C8": {"Vzz_1e21_V_per_m2": -2.15, "asymmetry": 0.87}, "C9": {"Vzz_1e21_V_per_m2": 1.7, "asymmetry": 0.38}, "C10": {"Vzz_1e21_V_per_m2": -2.87, "asymmetry": 0.05}, "C11": {"Vzz_1e21_V_per_m2": 1.66, "asymmetry": 0.38}, "O1": {"Vzz_1e21_V_per_m2": 11.6, "asymmetry": 0.23, "isotope": "17O", "quadrupole_coupling_size_MHz": 7.15, "highest_NQR_line_MHz": 2.12}, "O2": {"Vzz_1e21_V_per_m2": 11.9, "asymmetry": 0.27, "isotope": "17O", "quadrupole_coupling_size_MHz": 7.34, "highest_NQR_line_MHz": 2.17}, "O3": {"Vzz_1e21_V_per_m2": 11.7, "asymmetry": 0.26, "isotope": "17O", "quadrupole_coupling_size_MHz": 7.26, "highest_NQR_line_MHz": 2.15}, "N1": {"Vzz_1e21_V_per_m2": -8.14, "asymmetry": 0.39, "Vzz_axis": "along b", "isotope": "14N", "quadrupole_coupling_size_MHz": 4.02, "highest_NQR_line_MHz": 3.41}, "N2": {"Vzz_1e21_V_per_m2": 8.09, "asymmetry": 0.87, "Vzz_axis": "at 57° to its shortest bond (to C)", "isotope": "14N", "quadrupole_coupling_size_MHz": 4.0, "highest_NQR_line_MHz": 3.87}, "N3": {"Vzz_1e21_V_per_m2": 8.1, "asymmetry": 0.63, "Vzz_axis": "at 57° to its shortest bond (to C)", "isotope": "14N", "quadrupole_coupling_size_MHz": 4.0, "highest_NQR_line_MHz": 3.63}, "N4": {"Vzz_1e21_V_per_m2": -7.77, "asymmetry": 0.48, "Vzz_axis": "at 90° to its shortest bond (to C)", "isotope": "14N", "quadrupole_coupling_size_MHz": 3.84, "highest_NQR_line_MHz": 3.34}, "N5": {"Vzz_1e21_V_per_m2": 8.08, "asymmetry": 0.91, "Vzz_axis": "at 57° to its shortest bond (to C)", "isotope": "14N", "quadrupole_coupling_size_MHz": 3.99, "highest_NQR_line_MHz": 3.9}, "N6": {"Vzz_1e21_V_per_m2": -7.86, "asymmetry": 0.42, "Vzz_axis": "at 85° to its shortest bond (to C)", "isotope": "14N", "quadrupole_coupling_size_MHz": 3.88, "highest_NQR_line_MHz": 3.32}, "H1": {"Vzz_1e21_V_per_m2": 2.77, "asymmetry": 0.1, "isotope": "2H", "quadrupole_coupling_size_MHz": 0.191, "highest_NQR_line_MHz": 0.148}, "H2": {"Vzz_1e21_V_per_m2": 2.28, "asymmetry": 0.01, "isotope": "2H", "quadrupole_coupling_size_MHz": 0.158, "highest_NQR_line_MHz": 0.119}, "H3": {"Vzz_1e21_V_per_m2": 2.94, "asymmetry": 0.07, "isotope": "2H", "quadrupole_coupling_size_MHz": 0.203, "highest_NQR_line_MHz": 0.156}, "H4": {"Vzz_1e21_V_per_m2": 2.87, "asymmetry": 0.08, "isotope": "2H", "quadrupole_coupling_size_MHz": 0.198, "highest_NQR_line_MHz": 0.153}, "H5": {"Vzz_1e21_V_per_m2": 2.94, "asymmetry": 0.07, "isotope": "2H", "quadrupole_coupling_size_MHz": 0.203, "highest_NQR_line_MHz": 0.156}, "H6": {"Vzz_1e21_V_per_m2": 2.83, "asymmetry": 0.08, "isotope": "2H", "quadrupole_coupling_size_MHz": 0.195, "highest_NQR_line_MHz": 0.151}, "H7": {"Vzz_1e21_V_per_m2": 2.99, "asymmetry": 0.06, "isotope": "2H", "quadrupole_coupling_size_MHz": 0.206, "highest_NQR_line_MHz": 0.158}, "H8": {"Vzz_1e21_V_per_m2": 2.89, "asymmetry": 0.06, "isotope": "2H", "quadrupole_coupling_size_MHz": 0.2, "highest_NQR_line_MHz": 0.153}, "H9": {"Vzz_1e21_V_per_m2": 2.98, "asymmetry": 0.06, "isotope": "2H", "quadrupole_coupling_size_MHz": 0.206, "highest_NQR_line_MHz": 0.158}, "H10": {"Vzz_1e21_V_per_m2": 2.97, "asymmetry": 0.05, "isotope": "2H", "quadrupole_coupling_size_MHz": 0.205, "highest_NQR_line_MHz": 0.157}, "S": {"Vzz_1e21_V_per_m2": 2.67, "asymmetry": 0.23, "isotope": "33S", "quadrupole_coupling_size_MHz": 4.48, "highest_NQR_line_MHz": 2.26}, "F1": {"Vzz_1e21_V_per_m2": 27.3, "asymmetry": 0.02}, "F2": {"Vzz_1e21_V_per_m2": 27.2, "asymmetry": 0.0}, "F3": {"Vzz_1e21_V_per_m2": 27.2, "asymmetry": 0.02}}}, "ground_state": {"method": "r²SCAN+rVV10", "program": "dft", "energy_above_hull_meV_per_atom": 347, "magnetic_order": "none"}, "notes_on_the_results": {"notes": ["By Löwdin's projections, N1's p orbital along the axis of Vzz holds 1.51 electrons, and the two across it 1.13 each on average; N2's p orbital along the axis of Vzz holds 1.00 electrons, and the two across it 1.42 each on average; N3's p orbital along the axis of Vzz holds 1.00 electrons, and the two across it 1.42 each on average. These counts move charge from anions to cations, so they compare only between sites with like neighbours, and to about 0.03 electron. In our tests such counts followed large changes of a gradient, but not always those of about 10%.", "Where the asymmetry is near 1, Vzz's sign and axis say little.", "The remaining notes are on the crystal's structure and ground state.", "Its volume ends 5% smaller than in the measured structure from which it began. The calculation leaves out thermal and zero-point expansion."]}, "run_times": {"this_property": ["r²SCAN+rVV10 single point with electric field gradients (70 atoms, 64 k-points): 59 s on 16 vCPUs (Intel Xeon).", "r²SCAN+rVV10 single point (70 atoms, 64 k-points): 76 s on 16 vCPUs (Intel Xeon).", "Together these used 36 vCPU-minutes."]}}